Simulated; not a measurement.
{"film": "Pt", "face": "Pt(111)", "precursor": "Pt(MeCp)(CH3)3", "co_reactants": ["N2H4"], "abbreviations": {"MeCpH": "1-methylcyclopentadiene, C6H8", "MeCp": "methylcyclopentadienyl, C6H7"}, "about": "A calculated cycle of thermal atomic layer deposition (ALD), in growth on one face of the film itself, so it says nothing of nucleation on another material. Its values are calculated, and use a measurement only where they say so. The precursor and the process may never have been tried, and volatility wasn't calculated. * marks an adsorbed species, (g) a gas and (s) a solid. Formulas show which atoms are joined, and no multiple bonds.", "caveat": "In rev-vdW-DF2's tests of this slab with Cl, CO and an adatom, a finer k-mesh than the energies' moved an energy of adsorption by up to 0.02 eV (1.5%), a wider cell (where the site was the same) by 0.03 eV (1.7%), and more held layers by 0.04 eV (2.7%), where the percentages are of those energies' mean size.", "series": ["Thermal ALD on Pt(111) with N2H4, in which the metal's precursor changes", "Thermal ALD on Pt(111) from Pt(MeCp)(CH3)3, in which the co-reactant changes", "Thermal ALD from Pt(MeCp)(CH3)3 and N2H4, in which the film or its face changes"], "conditions": "Pt(MeCp)(CH3)3 at 10 Pa for 2 s, then N2H4 at 100 Pa for 10 s, each followed by 5 s in vacuum.", "method": {"slab": "The slab was cut from the crystal at rev-vdW-DF2's lattice (a = 3.954 Å), and is 6.8 Å thick, with its lowest 50% of atoms held.", "dft": "Plane-wave PAW DFT in our DFT code. Each adsorbed fragment and each step was calculated alone on a slab about 11 to 14 Å wide. Learned potentials proposed poses and paths, and rev-vdW-DF2 gave the structures and the adsorbates' harmonic vibrations. r²SCAN+rVV10, optB88-vdW and RPBE are single points on those. optB88-vdW is close kin to rev-vdW-DF2, so their agreement shows little. RPBE has no dispersion, and can leave a molecule unbound on those structures, which acts as a false barrier to its landing, so its kinetics means little for bulky precursors.", "network": "The steps were listed by rule: the loss of each ligand, the scissions of small fragments, chosen transfers of H and of ligands, and the ways to volatile products. A step outside that list may be faster. A metal complex or silane that any of our cycles doses is taken only in the pose in which it lands, even where a step makes it on the face. Some have a form that is lower by 0.2 to about 2 eV, so such a step can be far too slow. A larger ligand breaks down only by the one or two routes that a rough search with the learned potential PET-MAD found easiest, and takes H in one order. That choice matters: for one Ru precursor, adding other cycles' carbon fragments cut the growth 7 to 600 times, and the precursor's own deposition thousands of times.", "rates": "Harmonic transition-state theory, on the adsorbates' own modes less a saddle's lowest, with those under 50 cm⁻¹ raised to that, and ideal gases with their full entropy. There's no tunnelling, and equivalent paths count once. Diffusion and a molecule's landing in its adsorbed state are assumed to have no barrier. An atom joins or leaves a solid, with no barrier, as a bare adatom. On a flat face a lone one usually lies well above the solid, so the last ligand may leave more easily at a real step or island. A metal atom can also do so with one of the face's O, as at a kink, and in a further run with one halogen. Either can give etching, which may or may not be real. Where DFT's layers of a compound film's own elements, or of Al or Zn, gather into islands, atoms also pass straight between those and the solids, which can speed etching as well as growth, though a step's values are a lone adatom's. Other atoms first have to leave theirs.", "simulation": "Our own mean-field rate equations, with 15 sites a nm² and nothing fitted to measurements, ran from the clean face for up to 100 cycles. Residues can go on building up for thousands, so even a growth that isn't marked as still changing may later fall, or stop. By-products never return, one with a metal, Si or B but no C or H leaves no faster than its vapour pressure in that functional allows (where it isn't also a reactant, and the calculated solids and 100 Pa of O2 can make it up; RPBE's is often many powers of ten above the others', and can give false etching), and the face keeps its structure. In a cycle, residues stay on top and block the face, and a solid that their chemical potentials favour is only noted. The precursor was also run by itself, on the steps that all its cycles on this face share, and once more with its metal's carbides, nitrides, oxides and phosphides free to grow and one atomic layer of the film within reach. Any carbon of its own can also become graphite, with no barrier, in a third such run, and in no other. In those three its own O, and its N except on a nitride, are crowded as its other fragments are. No other solid has a surface of its own, so the model can miss the growth of an oxide that ends a real window. The cycles ended sooner only where they repeated exactly, or were very slow to integrate. Any others are marked as still changing if their deposit varied by over 5% plus 0.005 atoms a nm² in the last 30, unless they swing. A swing's mean can depend on the time steps. Bare foreign adatoms that are under 1e-20 a site name no solid, unless the face also holds islands of them, or bare carbon chains.", "crowding": "A fragment's binding weakens as in DFT's layers of it, or of one with the same two or more atoms other than H, and steeply beyond the densest, which a small cell can make too sharp for a large ligand. Any other, and NH3, is raised by the layer's spreading pressure times its van der Waals footprint, and if it's volatile by at most its binding. Any attraction in DFT's layers is left out, unless single atoms gather into islands. A gas with a calculated vapour pressure counts as volatile above 1e-4 Pa, a sharp switch that can itself start or stop the growth. Only this cycle's own layers lend their curves, so another cycle on this face may crowd the same fragment differently. A molecule that may lie on top of the layer takes almost no room, so one that evaporates slowly can pile up past a layer. A metal complex's saddle is raised as its reactants are, and any other by the mean of its two sides. There are no hydrogen bonds between unlike species, so NH3 and H2O are hindered too much. In 5678 of our rev-vdW-DF2 calculations of a fragment or a saddle in a layer of another, made after this rule was chosen, the mean rise was 0.52 eV, and 0.80 eV by this rule, whose mean error was 0.50 eV (77% of the rises' mean size). 40% of those layers were of O, CO, Cl or F, and 75% on pure metals. A full layer can jam, since a step's products need their whole size in it, which can give a false lack of growth. Growth can be very sensitive to those sizes: making one residue 7% smaller cut one cycle's a hundredfold, and giving fragments that differ only in H their own sizes, in place of one, moved some onsets by over 200 K, in several functionals alike. The model also assumes that H crowds only H, that bare metal atoms crowd only each other, that a co-reactant's own O, N, halogen, Si, B, Al or Zn species crowd only each other (but for O beside a halide or oxide precursor), and that all the rest crowd each other. In DFT's layers those groups do crowd each other. The assumption stands in for a real layer's defects and for reactions on top of it, so the groups' amounts can add up to more than a real face holds. One further run has a single group. Where a layer was calculated in two cells, and its lone fragment binds more strongly in the wider one than in the narrower, that gain is left out, as is any smaller repulsion."}, "checks_against_measurements": ["This model missed our pass mark against published processes (70% of each outcome right, and temperatures within 50 K, better than guessing their median and 75% in order). So did an earlier version, whose cases guided its changes. It ran at its own doses, on flat faces, and is fitted to no case, but wasn't built blind to any. Growth counted, self-limited or not, at any temperature that the paper tried, unless one foreign solid stayed favoured. The figures are rev-vdW-DF2's. Its new cases are too few for a pass. Of 6 processes that grew the metal, it grew it in 3, but all of those are just old cases with one more dose. In 6 that grew an oxide or a nitride, it grew no metal, but nothing else either. For 7 precursors, its temperatures of decomposition were a mean 219 K from the published ones (42% of the absolute temperature; +162 K with its sign), or 120 K (23%; +40 K) if their carbon can become graphite, against 85 K for guessing their median. Many of the published ones are only upper bounds, and one is disputed. On the old cases, which are no test of the changes, it grew the metal in 19 of the 24 that did (RPBE in 4, and rev-vdW-DF2 in 2 if every adsorbate crowds every other), and wrongly in 3 of the 11 that didn't. It was off by 78 K (16%; +58 K) in 18 lowest reported temperatures of growth, against 47 K for guessing, and by 267 K (50%; +255 K) in 8 of decomposition, or 126 K (24%; +37 K) with graphite, against 86 K. Temperatures outside 50 to 650 °C count as those ends, and without graphite 9 of the 15 precursors didn't decompose below 650 °C. Most of the processes that grew the metal burn the ligands of Ru, Rh or Ir, and none confirms the model's growth from a chloride, or of a silicide or an aluminide.", "The model also missed our pass mark on published processes for Co, Cu, Ni, Pt, W and four nitrides, with no silicide or aluminide among them. They were listed beforehand, but the model was then changed after runs on closely related cycles, and a few weren't calculated. In rev-vdW-DF2 it grew the metal in 13 of 15 that did (7 if every adsorbate crowds every other, and 4 in RPBE), though two of those were only a Cu precursor's own decomposition. The count stayed at 13 until more of nitrogen's steps were added, which made it 14, but that came after these results had been seen, so the gain is no test. It grew the metal in just 2 of 12 more that had been set aside as poorer tests. It grew a conducting nitride in 2 of 10 that did, and only from 450 °C. Of 28 that gave an oxide, another nitride or nothing, it wrongly grew the conductor in 11 (4 with that crowding), and nothing in 14. With O₂ or O₃ as the only co-reactant, all 12 processes of Co, Cu, Ni and W really gave oxides, but it gave the metal in 7. It was off by a mean 122 K (23% of the absolute temperature; +89 K with its sign) in 11 lowest reported temperatures of growth, most of all on the nitrides, against 79 K for guessing their median. In 11 temperatures of decomposition, many only bounds and none on Cu or Ni, it was off by 264 K (51%; +264 K), or 135 K (26%; +84 K) with graphite, against 66 K. Those figures count as 650 °C the 2 that didn't grow below that, and the 7 that didn't decompose (1 with graphite).", "Against the tabulated enthalpies of 26 whole reactions of 12 precursors (halides, carbonyls and RuO₄), for each molecule of precursor, the mean absolute error was 1.57 eV (47% of the mean size) in rev-vdW-DF2, 1.59 (47%) in r²SCAN+rVV10, 1.94 (57%) in optB88-vdW and 1.76 (52%) in RPBE. Every one was too far uphill in every method, so the methods' spread doesn't show this error. VASP repeated three of them in all but RPBE, and was a further 0.05 to 0.36 eV uphill (2% to 13% of the error). In rev-vdW-DF2, 93 differences between them of over 0.3 eV (5.1 on average) were 15% off, and 95% had the right sign. So rev-vdW-DF2 missed our pass mark (0.5 eV and 15%). For 3 that burn two precursors' ligands, the mean absolute error was 5.53 eV (8.9% of the mean size) in rev-vdW-DF2, 4.46 (7.1%) in r²SCAN+rVV10, 5.67 (9.1%) in optB88-vdW and 4.88 (7.8%) in RPBE. So rev-vdW-DF2 missed our pass mark (the same).", "Against 15 barriers of small molecules on Ru, Rh, Ir and NiAl, derived from measurements (three are those of functionals that match molecular beams, one of them RPBE), the mean absolute error was 0.41 eV (46% of the mean size) in rev-vdW-DF2, 0.50 (55%) in r²SCAN+rVV10, 0.35 (39%) in optB88-vdW and 0.16 (18%) in RPBE. On average rev-vdW-DF2 put the 7 from the gas 0.56 eV (77%) too low, the 5 splittings on the surface 0.29 eV (31%) too low and the 3 recombinations 0.28 eV (22%) too high. In rev-vdW-DF2, 29 differences between them of over 0.2 eV (0.87 on average) were 58% off, and 86% had the right sign. So rev-vdW-DF2 missed our pass mark (0.2 eV and 25%, with differences under 50% off and 85% right in sign). RPBE met it. Trends between faces are barely tested. No measured case had a halogen, a precursor or a large ligand, or was on Mo or a silicide.", "Against 9 binding energies of H, O and small molecules on Ru, Rh and Ir, derived from measurements, the mean absolute error was 0.33 eV (29% of the mean size) in rev-vdW-DF2, 0.49 (43%) in r²SCAN+rVV10, 0.33 (29%) in optB88-vdW and 0.29 (25%) in RPBE. In rev-vdW-DF2, all of them were too strong. RPBE's error is mostly that of NH₃ and two alkanes, which it binds too weakly or not at all. In rev-vdW-DF2, 7 differences between them of over 0.2 eV (0.61 on average) were 25% off, and 100% had the right sign. So rev-vdW-DF2 missed our pass mark (0.2 eV and 25%, with differences under 50% off and 85% right in sign). Trends between faces are barely tested. No measured case had a halogen, a precursor or a large ligand, or was on Mo or a compound."], "this_network": {"fragments": 69, "steps": {"with a saddle": 92, "with no saddle on their lowest proposed path": 4, "with an estimated top": 4}, "layers": 12}, "how_steps_are_given": "Each functional's list is the reaction energy and the barrier (electronic, in eV), and log10 of the rate constant per second at 200, 300 and 400 °C. All are for the bare face, and count from reactants that lie apart, so crowding changes them. A rate is the constant times each reactant's coverage, and a landing's is for one site at its dose's pressure. The bonds and the prefactor are rev-vdW-DF2's, and the prefactor goes with the electronic barrier at 300 °C. The lists of fastest steps rank only scissions, chosen transfers and desorption, and not additions or most other reverse steps, which may be faster.", "cycle": {"simulation": "rev-vdW-DF2's at 400 °C", "outcome": "self-limited growth", "its last cycle's balance for each Pt atom, to two figures, without traces but with side reactions, which an endless supply of gas can make huge": "Pt(MeCp)(CH3)3(g) + 390000 N2H4(g) → Pt(s) + 54000 NHNH(g) + 8.7 HCN(g) + 710000 H2(g) + 330000 N2(g) + 0.13 CH4(g) + 8000 NH3(g)", "route": "One closed route along that cycle's net flows, for one unit of Pt. Others run beside it, so its net reaction needn't be the balance.", "net": {"reaction": "Pt(MeCp)(CH3)3(g) + 9 N2H4(g) → Pt(s) + 9 HCN(g) + 8 H2(g) + 9 NH3(g)", "electronic energy, and free energy at 200, 300 and 400 °C with each gas at 1 bar, in eV": {"rev-vdW-DF2": [2.04, -11.29, -13.52, -15.78], "r²SCAN+rVV10": [3.03, -10.3, -12.53, -14.79], "optB88-vdW": [1.18, -12.15, -14.38, -16.64], "RPBE": [-0.05, -13.38, -15.61, -17.87]}, "agreement": "The functionals agree on the sign at 300 °C, where they differ by up to 3.08 eV, or 22% of its mean size.", "by_other_methods": {"about": "Enthalpy at 298 K, partly from measurement. The gases and the solid's free atoms are in each method, in Gaussians, with rev-vdW-DF2's vibrations. The atoms condense by their elements' measured enthalpies of sublimation (CRC Handbook, 2000), and a compound forms from its elements in rev-vdW-DF2. It has no spin–orbit coupling, whose lowering of a heavy atom would put deposition further downhill. No rate or simulation uses it. Against the tabulated enthalpies of 12 reductions of gaseous halides and oxides by H₂, the mean absolute error was 0.46 eV (20% of the mean size) in ωB97M-V, 0.55 (23%) in ωB97M(2) and 0.35 (15%) in CCSD(T). So ωB97M-V missed our pass mark (0.5 eV and 15%). On the 26 reactions by which the slabs' methods were checked, the mean absolute error was 0.72 eV (21% of the mean size) in ωB97M-V, 0.85 (25%) in ωB97M(2) and 0.32 (9.4%) in CCSD(T). On the 3 that burn ligands, the mean absolute error was 1.68 eV (2.7% of the mean size) in ωB97M-V, 1.68 (2.7%) in ωB97M(2) and 0.32 (2.1%) in CCSD(T) (on the 1 that gave a value). No scored case had Rh or Ir.", "enthalpy_at_25_°C_eV": {"CCSD(T)": -3.1, "ωB97M-V": -1.84, "ωB97M(2)": -2.35}}}, "doses": [{"dose": "Pt(MeCp)(CH3)3", "sum": "Pt(MeCp)(CH3)3(g) + 4 N* → Pt(s) + CCHCHCHC* + 4 HCN(g) + 9/2 H2(g)", "steps": [{"step": "Pt(MeCp)(CH3)3(g) → Pt(MeCp)(CH3)3*", "rev-vdW-DF2": [-1.46, 0.0, 3.7, 3.6, 3.6], "r²SCAN+rVV10": [-1.87, 0.0, 3.7, 3.6, 3.6], "optB88-vdW": [-1.49, 0.0, 3.7, 3.6, 3.6], "RPBE": [0.25, 0.25, -5.0, -4.4, -4.0]}, {"step": "Pt(MeCp)(CH3)3* → Pt(CH3)3* + (MeCp)*", "rev-vdW-DF2": [-2.26, 0.48, 8.1, 8.9, 9.5], "r²SCAN+rVV10": [-2.55, 0.44, 8.6, 9.3, 9.8], "optB88-vdW": [-2.19, 0.44, 8.6, 9.3, 9.8], "RPBE": [-1.66, 6.4, 7.5, 8.3], "bonds_at_the_saddle": "Pt–C 3.25 Å", "log10_prefactor": 13.1}, {"step": "(MeCp)* → cyclo[C(CH2)CHCHCHCH]* + H*", "rev-vdW-DF2": [-0.33, 0.77, 6.5, 7.7, 8.6], "r²SCAN+rVV10": [-0.47, 0.73, 6.9, 8.0, 8.8], "optB88-vdW": [-0.24, 0.86, 5.5, 6.9, 7.9], "RPBE": [-0.11, 0.94, 4.6, 6.1, 7.2], "bonds_at_the_saddle": "C–H 1.46 Å", "log10_prefactor": 14.4}, {"step": "cyclo[C(CH2)CHCHCHCH]* → cyclo[C(CH2)CCHCHCH]* + H*", "rev-vdW-DF2": [0.83, 1.46, -1.2, 1.3, 3.0], "r²SCAN+rVV10": [0.72, 1.42, -0.8, 1.6, 3.3], "optB88-vdW": [0.95, 1.58, -2.5, 0.2, 2.1], "RPBE": [0.94, 1.59, -2.6, 0.1, 2.0], "bonds_at_the_saddle": "C–H 1.69 Å", "log10_prefactor": 14.1}, {"step": "cyclo[C(CH2)CCHCHCH]* → cyclo[C(CH)CCHCHCH]* + H*", "rev-vdW-DF2": [0.31, 0.97, 4.6, 6.2, 7.4], "r²SCAN+rVV10": [0.28, 1.0, 4.3, 5.9, 7.1], "optB88-vdW": [0.33, 0.98, 4.4, 6.1, 7.2], "RPBE": [0.2, 0.88, 5.6, 7.0, 8.0], "bonds_at_the_saddle": "C–H 1.54 Å", "log10_prefactor": 14.7}, {"step": "cyclo[C(CH)CCHCHCH]* → CHCCHCHCHC*", "rev-vdW-DF2": [-0.51, 0.99, 3.4, 5.2, 6.5], "r²SCAN+rVV10": [-0.51, 1.03, 3.0, 4.9, 6.2], "optB88-vdW": [-0.55, 1.01, 3.2, 5.0, 6.3], "RPBE": [-0.69, 0.97, 3.6, 5.4, 6.6], "bonds_at_the_saddle": "C–C 2.02 Å", "log10_prefactor": 13.9}, {"step": "CHCCHCHCHC* → CCHCHCHC* + CH*", "rev-vdW-DF2": [-0.51, 1.11, 1.9, 3.9, 5.3], "r²SCAN+rVV10": [-0.69, 1.06, 2.4, 4.3, 5.6], "optB88-vdW": [-0.43, 1.19, 1.0, 3.2, 4.7], "RPBE": [-0.38, 1.2, 0.9, 3.1, 4.6], "bonds_at_the_saddle": "C–C 1.91 Å", "log10_prefactor": 13.6}, {"step": "Pt(CH3)3* → Pt(CH3)2* + CH3*", "rev-vdW-DF2": [-0.18, 0.66, 6.1, 7.2, 8.0], "r²SCAN+rVV10": [-0.26, 0.62, 6.6, 7.6, 8.3], "optB88-vdW": [-0.16, 0.71, 5.6, 6.8, 7.7], "RPBE": [-0.17, 0.88, 3.8, 5.3, 6.4], "bonds_at_the_saddle": "Pt–C 2.17 Å", "log10_prefactor": 13.0}, {"step": "Pt(CH3)2* → Pt(CH3)* + CH3*", "note": "Its lowest proposed path had no saddle. Any further barrier is the height of a pose on that path over the lowest one.", "rev-vdW-DF2": [-0.04, 0.41, 8.5, 9.1, 9.6], "r²SCAN+rVV10": [-0.14, 0.34, 9.2, 9.8, 10.2], "optB88-vdW": [-0.01, 0.45, 8.0, 8.8, 9.3], "RPBE": [0.06, 0.61, 6.4, 7.4, 8.2], "log10_prefactor": 12.8}, {"step": "Pt(CH3)* → Pt* + CH3*", "note": "Its lowest proposed path had no saddle. Any further barrier is the height of a pose on that path over the lowest one.", "rev-vdW-DF2": [0.22, 5.6, 6.7, 7.5], "r²SCAN+rVV10": [0.2, 5.6, 6.8, 7.6], "optB88-vdW": [0.18, 5.6, 6.8, 7.5], "RPBE": [0.38, 0.86, 3.3, 4.8, 5.9], "log10_prefactor": 12.4}, {"step": "CH3* → CH2* + H*", "times": "3", "rev-vdW-DF2": [0.09, 0.7, 5.6, 6.7, 7.5], "r²SCAN+rVV10": [-0.02, 0.63, 6.4, 7.3, 8.0], "optB88-vdW": [0.22, 0.83, 4.2, 5.6, 6.5], "RPBE": [0.28, 0.88, 3.7, 5.2, 6.2], "bonds_at_the_saddle": "C–H 1.54 Å", "log10_prefactor": 12.9}, {"step": "CH2* → CH* + H*", "times": "3", "rev-vdW-DF2": [-0.62, 0.18, 12.1, 12.3, 12.4], "r²SCAN+rVV10": [-0.77, 0.08, 13.0, 13.1, 13.1], "optB88-vdW": [-0.5, 0.28, 11.0, 11.3, 11.6], "RPBE": [-0.52, 0.27, 11.2, 11.5, 11.7], "bonds_at_the_saddle": "C–H 1.35 Å", "log10_prefactor": 13.9}, {"step": "CH* → C* + H*", "times": "4", "rev-vdW-DF2": [0.46, 1.2, 1.6, 3.6, 5.1], "r²SCAN+rVV10": [0.29, 1.1, 2.6, 4.5, 5.8], "optB88-vdW": [0.55, 1.3, 0.5, 2.8, 4.4], "RPBE": [0.61, 1.36, -0.1, 2.2, 3.9], "bonds_at_the_saddle": "C–H 1.54 Å", "log10_prefactor": 14.2}, {"step": "C* + N* → CN*", "times": "4", "rev-vdW-DF2": [0.15, 1.71, -4.8, -1.7, 0.5], "r²SCAN+rVV10": [0.35, 1.79, -5.7, -2.4, -0.1], "optB88-vdW": [0.03, 1.73, -5.1, -1.9, 0.4], "RPBE": [-0.08, 1.77, -5.5, -2.2, 0.1], "bonds_at_the_saddle": "C–N 1.68 Å", "log10_prefactor": 13.3}, {"step": "CN* + H* → HCN*", "times": "4", "rev-vdW-DF2": [-0.1, 0.88, 3.5, 5.2, 6.4], "r²SCAN+rVV10": [0.1, 0.98, 2.4, 4.3, 5.6], "optB88-vdW": [-0.22, 0.86, 3.7, 5.4, 6.5], "RPBE": [-0.24, 0.85, 3.8, 5.4, 6.5], "bonds_at_the_saddle": "C–H 1.35 Å", "log10_prefactor": 12.9}, {"step": "HCN* → HCN(g)", "times": "4", "rev-vdW-DF2": [1.12, 1.12, 5.1, 7.1, 8.5], "r²SCAN+rVV10": [1.36, 1.36, 2.6, 5.0, 6.7], "optB88-vdW": [1.07, 1.07, 5.7, 7.6, 8.9], "RPBE": [0.47, 0.47, 12.1, 12.8, 13.1], "log10_prefactor": 17.0}, {"step": "2 H* → H2*, with no saddle by assumption", "times": "9/2", "note": "Many starts of H2* fell apart as they relaxed on the learned potential PET-MAD, so the simulation lets it split and rejoin with no saddle, beside any path that has one. DFT didn't test that.", "reaction_energy_eV": {"rev-vdW-DF2": 0.86, "r²SCAN+rVV10": 1.13, "optB88-vdW": 0.69, "RPBE": 0.65}}, {"step": "H2* → H2(g)", "times": "9/2", "rev-vdW-DF2": [0.06, 0.06, 11.6, 11.6, 11.5], "r²SCAN+rVV10": [0.08, 0.08, 11.4, 11.4, 11.3], "optB88-vdW": [0.07, 0.07, 11.5, 11.5, 11.4], "RPBE": [-0.04, 0.0, 12.7, 12.4, 12.3], "log10_prefactor": 12.1}, {"step": "Pt* → Pt(s)", "reaction_energy_eV": {"rev-vdW-DF2": -1.16, "r²SCAN+rVV10": -1.13, "optB88-vdW": -1.11, "RPBE": -1.03}}]}, {"dose": "N2H4", "sum": "CCHCHCHC* + 9 N2H4(g) → 5 HCN(g) + 7/2 H2(g) + 9 NH3(g) + 4 N*", "steps": [{"step": "CCHCHCHC* → CHCHCHC* + C*", "rev-vdW-DF2": [0.67, 1.64, -4.7, -1.7, 0.4], "r²SCAN+rVV10": [0.42, 1.47, -2.9, -0.3, 1.6], "optB88-vdW": [0.72, 1.75, -5.9, -2.7, -0.4], "RPBE": [0.83, 1.87, -7.1, -3.7, -1.3], "bonds_at_the_saddle": "C–C 2.22 Å", "log10_prefactor": 12.7}, {"step": "CHCHCHC* → CHCHC* + CH*", "rev-vdW-DF2": [-0.14, 1.16, 1.1, 3.1, 4.5], "r²SCAN+rVV10": [-0.37, 1.09, 1.8, 3.7, 5.1], "optB88-vdW": [0.01, 1.35, -0.9, 1.5, 3.2], "RPBE": [0.04, 1.41, -1.5, 0.9, 2.7], "bonds_at_the_saddle": "C–C 2.03 Å", "log10_prefactor": 13.3}, {"step": "N2H4(g) → N2H4*", "times": "9", "rev-vdW-DF2": [-1.53, 0.0, 5.2, 5.1, 5.1], "r²SCAN+rVV10": [-1.74, 0.0, 5.2, 5.1, 5.1], "optB88-vdW": [-1.52, 0.0, 5.2, 5.1, 5.1], "RPBE": [0.0, 5.2, 5.1, 5.1]}, {"step": "CHCHC* → C2H2* + C*", "rev-vdW-DF2": [-0.11, 1.31, -0.1, 2.3, 3.9], "r²SCAN+rVV10": [-0.22, 1.37, -0.7, 1.8, 3.5], "optB88-vdW": [-0.08, 1.28, 0.2, 2.5, 4.1], "RPBE": [-0.05, 1.3, 0.0, 2.3, 4.0], "bonds_at_the_saddle": "C–C 2.11 Å", "log10_prefactor": 13.8}, {"step": "N2H4* → NH2NH* + H*", "times": "9", "rev-vdW-DF2": [-0.03, 0.79, 5.1, 6.2, 7.0], "r²SCAN+rVV10": [-0.27, 0.74, 5.5, 6.6, 7.4], "optB88-vdW": [0.11, 0.86, 4.3, 5.6, 6.5], "RPBE": [0.37, 1.05, 2.3, 3.9, 5.1], "bonds_at_the_saddle": "N–H 1.57 Å", "log10_prefactor": 13.1}, {"step": "NH2NH* → NH2* + NH*", "times": "9", "rev-vdW-DF2": [-0.77, 0.95, 5.2, 6.8, 8.0], "r²SCAN+rVV10": [-0.89, 1.06, 4.0, 5.8, 7.1], "optB88-vdW": [0.91, 5.6, 7.2, 8.3], "RPBE": [-0.72, 0.89, 5.8, 7.3, 8.4], "bonds_at_the_saddle": "N–N 2.36 Å", "log10_prefactor": 15.2}, {"step": "C2H2* → 2 CH*", "note": "Its lowest proposed path had no saddle. Any further barrier is the height of a pose on that path over the lowest one.", "rev-vdW-DF2": [-0.65, 0.93, 3.4, 5.0, 6.2], "r²SCAN+rVV10": [-0.79, 0.89, 3.8, 5.3, 6.5], "optB88-vdW": [-0.61, 0.97, 3.0, 4.7, 5.9], "RPBE": [-0.66, 0.95, 3.2, 4.8, 6.0], "log10_prefactor": 13.2}, {"step": "NH2* + NH* → NH3* + N*", "times": "9", "rev-vdW-DF2": [-0.21, 0.96, 4.4, 6.0, 7.1], "r²SCAN+rVV10": [-0.16, 1.11, 2.9, 4.7, 6.0], "optB88-vdW": [-0.23, 0.93, 4.8, 6.3, 7.4], "RPBE": [-0.38, 0.83, 5.8, 7.2, 8.1], "bonds_at_the_saddle": "N–H 1.17 Å, N–H 1.57 Å", "log10_prefactor": 14.5}, {"step": "NH3* → NH3(g)", "times": "9", "rev-vdW-DF2": [1.19, 1.19, 3.8, 5.8, 7.1], "r²SCAN+rVV10": [1.36, 1.36, 2.0, 4.2, 5.8], "optB88-vdW": [1.17, 1.17, 4.1, 6.0, 7.3], "RPBE": [0.62, 0.62, 9.9, 10.8, 11.4], "log10_prefactor": 16.2}, {"step": "CH* → C* + H*", "times": "3", "values": "as above"}, {"step": "C* + N* → CN*", "times": "5", "values": "as above"}, {"step": "CN* + H* → HCN*", "times": "5", "values": "as above"}, {"step": "HCN* → HCN(g)", "times": "5", "values": "as above"}, {"step": "2 H* → H2*, with no saddle by assumption", "times": "7/2", "values": "as above"}, {"step": "H2* → H2(g)", "times": "7/2", "values": "as above"}]}]}, "competing_reactions": {"fastest_steps_of_each_reactant_and_ligand": {"Pt(MeCp)(CH3)3*": [{"step": "Pt(MeCp)(CH3)3* → Pt(CH3)3* + (MeCp)*", "values": "as above"}, {"step": "Pt(MeCp)(CH3)3* + H* → Pt(CH3)3* + MeCpH*", "note": "Its top isn't a converged saddle, but is held where a learned potential's was.", "rev-vdW-DF2": [-2.1, 5.7, 7.1, 8.0], "r²SCAN+rVV10": [-2.27, 0.72, 6.2, 7.4, 8.3], "optB88-vdW": [-2.15, 0.8, 5.3, 6.7, 7.7], "RPBE": [-1.64, 1.05, 2.6, 4.5, 5.8], "log10_prefactor": 13.8}, {"step": "Pt(MeCp)(CH3)3* → Pt(cyclo[C(CH2)CHCHCHCH])(CH3)3* + H*", "rev-vdW-DF2": [-1.36, 0.82, 5.7, 7.0, 8.0], "r²SCAN+rVV10": [-1.67, 0.84, 5.5, 6.9, 7.9], "optB88-vdW": [-1.22, 0.84, 5.5, 6.9, 7.8], "RPBE": [-0.23, 0.97, 4.1, 5.7, 6.9], "bonds_at_the_saddle": "C–H 1.68 Å", "log10_prefactor": 14.3}, {"step": "Pt(MeCp)(CH3)3* → Pt(MeCp)(CH3)3(g)", "rev-vdW-DF2": [1.46, 1.46, 3.3, 6.0, 7.8], "r²SCAN+rVV10": [1.87, 1.87, -0.9, 2.5, 4.8], "optB88-vdW": [1.49, 1.49, 3.1, 5.8, 7.6], "RPBE": [-0.25, 0.0, 13.0, 13.1, 13.1], "log10_prefactor": 18.9}], "N2H4*": [{"step": "N2H4* → 2 NH2*", "note": "Its top isn't a converged saddle, but is held where a learned potential's was.", "rev-vdW-DF2": [-0.7, 0.58, 7.0, 7.9, 8.5], "r²SCAN+rVV10": [-0.93, 0.61, 6.6, 7.6, 8.3], "optB88-vdW": [0.59, 6.9, 7.8, 8.5], "RPBE": [-0.38, 0.77, 4.9, 6.2, 7.1], "log10_prefactor": 13.0}, {"step": "N2H4* → NH2NH* + H*", "values": "as above"}, {"step": "N2H4* → N2H4(g)", "rev-vdW-DF2": [1.53, 1.53, 0.9, 3.6, 5.4], "r²SCAN+rVV10": [1.74, 1.74, -1.3, 1.7, 3.8], "optB88-vdW": [1.52, 1.52, 1.1, 3.7, 5.5], "RPBE": [9.1, 10.3, 11.1], "log10_prefactor": 17.0}], "CH3*": [{"step": "CH3* → CH2* + H*", "values": "as above"}, {"step": "CH3* → CH3(g)", "rev-vdW-DF2": [2.28, 2.28, -7.2, -3.2, -0.5], "r²SCAN+rVV10": [2.24, 2.24, -6.8, -2.9, -0.2], "optB88-vdW": [2.25, 2.25, -6.9, -3.0, -0.3], "RPBE": [1.75, 1.75, -1.6, 1.4, 3.5], "log10_prefactor": 16.8}], "(MeCp)*": [{"step": "(MeCp)* → cyclo[C(CH2)CHCHCHCH]* + H*", "values": "as above"}]}, "the_precursor_alone": {"about": "One dose and purge of the precursor on the clean face at 400 °C, in rev-vdW-DF2's simulation.", "gases_given_off_less_taken_up_per_nm2": {"H2(g)": 12, "Pt(MeCp)(CH3)3(g)": -2.4, "CH4(g)": 0.35, "cyclo[C(CH2)CHCHCHCH](g)": 0.07}, "left_on_each_nm2": {"CCHCHCHC*": 3.4, "CCHCHC*": 1.1}, "one_of_its_routes": "Pt(MeCp)(CH3)3(g) → Pt(s) + CCHCHCHC* + CCHCHC* + 11/2 H2(g)", "steps": [{"step": "Pt(MeCp)(CH3)3(g) → Pt(MeCp)(CH3)3*", "values": "as above"}, {"step": "Pt(MeCp)(CH3)3* → Pt(CH3)3* + (MeCp)*", "values": "as above"}, {"step": "(MeCp)* → cyclo[C(CH2)CHCHCHCH]* + H*", "values": "as above"}, {"step": "cyclo[C(CH2)CHCHCHCH]* → cyclo[C(CH2)CCHCHCH]* + H*", "values": "as above"}, {"step": "cyclo[C(CH2)CCHCHCH]* → cyclo[C(CH)CCHCHCH]* + H*", "values": "as above"}, {"step": "cyclo[C(CH)CCHCHCH]* → CHCCHCHCHC*", "values": "as above"}, {"step": "CHCCHCHCHC* → CCHCHCHC* + CH*", "values": "as above"}, {"step": "Pt(CH3)3* → Pt(CH3)2* + CH3*", "values": "as above"}, {"step": "Pt(CH3)2* → Pt(CH3)* + CH3*", "values": "as above"}, {"step": "Pt(CH3)* → Pt* + CH3*", "values": "as above"}, {"step": "CH3* → CH2* + H*", "times": "3", "values": "as above"}, {"step": "CH2* → CH* + H*", "times": "3", "values": "as above"}, {"step": "CH* → C* + H*", "times": "3", "values": "as above"}, {"step": "CH* + C* → CHC*", "rev-vdW-DF2": [0.85, 1.52, -3.2, -0.4, 1.6], "r²SCAN+rVV10": [1.0, 1.57, -3.8, -0.9, 1.2], "optB88-vdW": [0.84, 1.59, -4.0, -1.1, 1.0], "RPBE": [0.84, 1.65, -4.6, -1.5, 0.6], "bonds_at_the_saddle": "C–C 1.52 Å", "log10_prefactor": 13.0}, {"step": "CHC* + H* → C2H2*", "rev-vdW-DF2": [-0.66, 5.6, 6.9, 7.7], "r²SCAN+rVV10": [-0.5, 0.74, 4.6, 6.0, 7.0], "optB88-vdW": [-0.78, 0.61, 5.9, 7.1, 8.0], "RPBE": [-0.79, 0.6, 6.1, 7.2, 8.0], "bonds_at_the_saddle": "C–H 1.58 Å", "log10_prefactor": 12.5}, {"step": "C2H2* + C* → CHCHC*", "rev-vdW-DF2": [0.11, 1.41, -1.6, 1.0, 2.8], "r²SCAN+rVV10": [0.22, 1.59, -3.5, -0.6, 1.5], "optB88-vdW": [0.08, 1.36, -1.1, 1.4, 3.2], "RPBE": [0.05, 1.35, -0.9, 1.5, 3.3], "bonds_at_the_saddle": "C–C 2.11 Å", "log10_prefactor": 13.4}, {"step": "CHCHC* + C* → CCHCHC*", "rev-vdW-DF2": [-0.48, 1.35, -1.1, 1.4, 3.2], "r²SCAN+rVV10": [-0.31, 1.56, -3.3, -0.5, 1.5], "optB88-vdW": [-0.5, 1.33, -0.9, 1.5, 3.3], "RPBE": [-0.54, 1.31, -0.7, 1.7, 3.4], "bonds_at_the_saddle": "C–C 2.19 Å", "log10_prefactor": 13.3}, {"step": "2 H* → H2*, with no saddle by assumption", "times": "11/2", "values": "as above"}, {"step": "H2* → H2(g)", "times": "11/2", "values": "as above"}, {"step": "Pt* → Pt(s)", "values": "as above"}]}, "by_thermodynamics": {"about": "Each reactant's most favourable overall reaction by itself or with the film, whatever its rate, among the calculated solids and this network's gases, by rev-vdW-DF2's free energy at 300 °C.", "Pt(MeCp)(CH3)3": {"reaction": "Pt(MeCp)(CH3)3(g) → Pt(s) + 5 C(s) + 4 CH4(g)", "electronic energy, and free energy at 200, 300 and 400 °C with each gas at 1 bar, in eV": {"rev-vdW-DF2": [-4.86, -6.52, -6.84, -7.13], "r²SCAN+rVV10": [-4.99, -6.66, -6.97, -7.27], "optB88-vdW": [-4.93, -6.59, -6.9, -7.2], "RPBE": [-4.33, -6.0, -6.31, -6.61]}, "agreement": "The functionals agree on the sign at 300 °C, where they differ by up to 0.66 eV, or 10% of its mean size."}, "N2H4": {"reaction": "N2H4(g) → 2 H2(g) + N2(g)", "electronic energy, and free energy at 200, 300 and 400 °C with each gas at 1 bar, in eV": {"rev-vdW-DF2": [-0.21, -1.88, -2.13, -2.38], "r²SCAN+rVV10": [-0.06, -1.73, -1.98, -2.23], "optB88-vdW": [-0.34, -2.0, -2.25, -2.51], "RPBE": [-0.4, -2.07, -2.32, -2.57]}, "agreement": "The functionals agree on the sign at 300 °C, where they differ by up to 0.34 eV, or 16% of its mean size."}}, "decomposition_in_the_gas": {"method": "Single points in Gaussian bases in our DFT code, on PBE0-D3(BJ) structures, for the single steps that a search with the learned potential OrbMol-v2 found likeliest. Saddles have transition-state theory's rates, and bonds that break without one a ceiling, from rejoining at every collision. The rates are for 10 Pa of the vapour in 100 Pa of N2, and are forward ones alone, so less is lost where the products rejoin. Surfaces, chains and routes of several steps aren't counted, and can be far faster. Against 5 measured rates of silanes' and aluminium alkyls' eliminations at high pressure, the rates were off by a mean factor of 18.1 in ωB97M-V, 19.8 in PBE0-D3(BJ) and 86.0 in r²SCAN-D4. As free-energy barriers, in ωB97M-V, 8 differences between them of over 0.2 eV (0.68 on average) were 29% off, and 100% had the right sign. So ωB97M-V missed our pass mark (tenfold, with differences under 50% off and 85% right in sign). No transition metal's rate was checked, nor the slowing at low pressure. These rates aren't in the simulation.", "Pt(MeCp)(CH3)3": {"fastest_at_400_°C": "Pt(MeCp)(CH3)3 → Pt(MeCp)(CH3)2 + CH3", "doubts": ["The total lacks Pt(MeCp)(CH3)3 → Pt(MeCp)(CH2)(CH3) + CH4, which has no rate but may be faster."], "log10 of a ceiling on the calculated channels' forward rate per second at 200, 300 and 400 °C": {"ωB97M-V": [-5.0, -0.8, 2.1], "PBE0-D3(BJ)": [-4.4, -0.4, 2.5], "r²SCAN-D4": [-3.2, 0.7, 3.4], "ωB97M(2)": [-6.5, -2.1, 1.0], "CCSD(T)": [-6.0, -1.7, 1.4]}}, "N2H4": {"fastest_at_400_°C": "N2H4 → 2 NH2", "doubts": ["The total lacks N2H4 → NHNH + H2, which has no rate but may be faster."], "log10 of a ceiling on the calculated channels' forward rate per second at 200, 300 and 400 °C": {"ωB97M-V": [-16.7, -11.6, -8.0], "PBE0-D3(BJ)": [-16.1, -11.1, -7.6], "r²SCAN-D4": [-13.5, -9.0, -5.9], "ωB97M(2)": [-16.8, -11.7, -8.1], "CCSD(T)": [-15.6, -10.7, -7.3]}}}}, "simulated_growth": {"about": "Simulated every 25 °C. Growth is the metal's atoms a nm² in the last cycle, and counts from 0.15. It's unlimited, as in chemical vapour deposition, if it's over 30 or if a dose of the precursor by itself still deposits over a quarter as much after 200 to 1,900 s of it, on the shared steps, which lack any traps or routes that this cycle's add. That deposit may then still be changing, by tenfold or more. What one reactant deposits otherwise is named at about that share, and etching is a net loss of the metal. Such rates assume an endless supply of gas. Self-limited growth needn't be saturated, since the cycle may clear the residues that stop a reactant by itself. A window is where growth is self-limited, the metal's share of the deposit is within 9 at.% of the film's, the precursor doesn't go on depositing with its residues, and no foreign solid is named. One is named only if it's favoured at the end of every dose (in unlimited growth, of the precursor's), among the elements and the incomplete set of compounds, nearly all binary, that were calculated. The face also has to hold over one atom a nm² of each of its foreign elements, even if only in whole ligands, so a solid may be favoured within a window too. Of several, the one that gains most for each of its atoms is named, though another may be more stable. Where the cycles swing, and no solid passes that test in all of them, one that passes it in over half of them is named. All four functionals put every checked deposition from a halide, a carbonyl or RuO4 too far uphill, by about half of its enthalpy's mean size, so a lack of growth, or etching, may be false even where they agree.", "doubt": "The precursor's carbon has no sink in the model's main runs, so any that stays shuts the face, and limits the growth by assumption. A lack of deposition by the precursor alone, or a window's upper end, is therefore no sign that it's stable. In the other limit, if its carbon can also become graphite with no barrier, which may be too easy, the precursor alone first goes on depositing at 425 °C in rev-vdW-DF2. Only bare C atoms and chains become graphite, so any other fragments can jam the face, and delay that by over 100 K. Whether rev-vdW-DF2 has a window rests on which adsorbates are assumed to crowd each other.", "rev-vdW-DF2": {"outcomes": {"50 to 325 °C": "no growth of Pt, with solid C favoured", "350 °C": "self-limited growth, with solid C favoured", "375 to 650 °C": "self-limited growth"}, "°C": [100, 150, 200, 250, 300, 350, 400], "Pt in a cycle": [0, 0.015, 0, 0, 0, 0.27, 2.7], "Pt from the precursor alone, with no sink for its carbon": [0, 0.0052, 0, 0, 0, 0, 0], "Pt from the precursor alone, if its residues can form solids, and its carbon graphite, with no barrier": [0.006, 0.0087, 0, 0, 0, 0, 0.029], "C left in broken ligands by its first dose": [10, 10, 12, 17, 20, 20, 21], "at_325_°C_where_the_cycles_give_no_growth": {"left_on_each_nm2": {"N*": 4.6, "CCHCHCHC*": 4.2, "CCHCHC*": 0.22}, "most_limiting_step": "Pt(MeCp)(CH3)3* → Pt(CH3)3* + (MeCp)*, in the dose and purge of Pt(MeCp)(CH3)3. Its barrier on the bare face is 0.48 eV. Made ten times faster both ways, it raises the growth a few cycles later from 0.016 to 0.13, the most of 51 tried that pile up no residue. Over the last 20 of 200 more cycles the mean growth is 0.13 with that haste, and 0.013 without."}}, "r²SCAN+rVV10": {"outcomes": {"50 to 125 °C": "no growth of Pt, with solid C favoured", "150 to 200 °C": "no growth of Pt", "225 to 275 °C": "no growth of Pt, with solid C favoured", "300 °C": "self-limited growth", "325 to 350 °C": "no growth of Pt, with solid C favoured", "375 °C": "self-limited growth, with solid C favoured", "400 to 650 °C": "self-limited growth"}, "°C": [100, 150, 200, 250, 300, 350, 400], "Pt in a cycle": [0, 0.015, 0, 0, 0.18, 0, 2.5], "Pt from the precursor alone, with no sink for its carbon": [0, 0, 0, 0, 0, 0, 0], "Pt from the precursor alone, if its residues can form solids, and its carbon graphite, with no barrier": [0.011, 0.0058, 0, 0, 0, 0, 0], "still_changing_in_the_last_cycle": "125 and 175 °C", "where_the_layer_swings_from_cycle_to_cycle_so_that_the_last_ones'_mean_is_given": "375 °C", "C left in broken ligands by its first dose": [11, 11, 13, 16, 20, 20, 20], "at_275_°C_where_the_cycles_give_no_growth": {"left_on_each_nm2": {"CCHCHCHC*": 2.3, "CCHCHC*": 2.2, "N*": 1.2}, "most_limiting_step": "None was found within a few cycles, but making CHCHCHC* → CHCHC* + CH* ten times faster both ways helps later. Over the last 20 of 200 more cycles the mean growth is 0.00024 with that haste, and 0.0001 without. No other step was followed so long."}}, "optB88-vdW": {"outcomes": {"50 to 300 °C": "no growth of Pt, with solid C favoured", "325 to 400 °C": "self-limited growth, with solid C favoured", "425 to 650 °C": "self-limited growth"}, "°C": [100, 150, 200, 250, 300, 350, 400], "Pt in a cycle": [0.02, 0.087, 0, 0, 0.14, 0.66, 1.5], "Pt from the precursor alone, with no sink for its carbon": [0.0076, 0.014, 0, 0, 0, 0, 0], "Pt from the precursor alone, if its residues can form solids, and its carbon graphite, with no barrier": [0.0076, 0.015, 0.0089, 0.044, 0.026, 0.029, 1.4], "still_changing_in_the_last_cycle": "175 and 275 °C", "earlier_cycles_that_did_grow_where_the_last_doesn't,_if_ten_or_more": {"175 °C": 27, "200 °C": 23, "225 °C": 10, "300 °C": 32}, "C left in broken ligands by its first dose": [10, 11, 13, 14, 20, 21, 22], "at_300_°C_where_the_cycles_give_no_growth": {"left_on_each_nm2": {"N*": 5.3, "CCHCHCHC*": 4.3, "CCHCHC*": 0.12}, "most_limiting_step": "C* + N* → CN*, in the dose and purge of Pt(MeCp)(CH3)3. Its barrier on the bare face is 1.73 eV. Made ten times faster both ways, it raises the growth a few cycles later from 0.14 to 0.32, the most of 33 tried that pile up no residue. Over the last 20 of 200 more cycles the mean growth is 0.36 with that haste, and 0.14 without."}}, "RPBE": {"outcomes": {"50 to 650 °C": "no growth of Pt"}, "°C": [100, 150, 200, 250, 300, 350, 400], "Pt in a cycle": [0, 0, 0, 0, 0, 0, 0], "Pt from the precursor alone, with no sink for its carbon": [0, 0, 0, 0, 0, 0, 0], "Pt from the precursor alone, if its residues can form solids, and its carbon graphite, with no barrier": [0, 0, 0, 0, 0, 0, 0], "C left in broken ligands by its first dose": [0, 0, 0, 0, 0, 0, 0], "at_400_°C_where_the_cycles_give_no_growth": {"left_on_each_nm2": {"N*": 2.5}, "most_limiting_step": "Pt(MeCp)(CH3)3* → Pt(MeCp)(CH3)2* + CH3*, in the dose and purge of Pt(MeCp)(CH3)3. Its barrier on the bare face is 0.32 eV. Made ten times faster both ways, it raises the growth a few cycles later from 8.3e-07 to 7.7e-06, the most of 40 tried that pile up no residue. Over the last 20 of 200 more cycles the mean growth is 7.7e-06 with that haste, and 8.3e-07 without."}}, "rev-vdW-DF2, if every adsorbate crowds every other": {"50 to 450 °C": "no growth of Pt, with solid C favoured", "475 to 525 °C": "self-limited growth, with solid C favoured", "550 to 650 °C": "self-limited growth"}}, "one_simulated_cycle": {"about": "Cycle 3 of rev-vdW-DF2's simulation at 400 °C, on each nm². Only the largest amounts are given.", "doses": [{"dose": "Pt(MeCp)(CH3)3", "gases_given_off_less_taken_up": {"H2(g)": 13, "Pt(MeCp)(CH3)3(g)": -2.7, "HCN(g)": 2.5, "CH4(g)": 0.36, "cyclo[C(CH2)CHCHCHCH](g)": 0.076}, "left_after_its_purge": {"CCHCHCHC*": 3.4, "N*": 1.4, "CCHCHC*": 1.0}}, {"dose": "N2H4", "gases_given_off_less_taken_up": {"H2(g)": 1900000, "N2H4(g)": -1000000, "N2(g)": 890000, "NHNH(g)": 150000, "NH3(g)": 22000, "HCN(g)": 21}, "left_after_its_purge": {"N*": 3.8}}]}, "simulated_window_up_to_400_°C": {"rev-vdW-DF2": "375 to 400 °C", "r²SCAN+rVV10": "300 and 400 °C", "optB88-vdW": "none", "RPBE": "none", "agreement": "The functionals disagree on whether there is one.", "rev-vdW-DF2, if every adsorbate crowds every other": "none", "what the precursor's own deposition leaves of each window if its carbon can also become graphite with no barrier": {"rev-vdW-DF2": "375 to 400 °C", "r²SCAN+rVV10": "300 and 400 °C"}, "caveat": "Within rev-vdW-DF2's window, a long dose of the precursor by itself favours solid C. It might go on decomposing on that solid, which the model can't show, so a real window may end far lower.", "solids_within_a_cycle": "At 400 °C rev-vdW-DF2 favours solid C after Pt(MeCp)(CH3)3, by 0.91 eV an atom. The model keeps such atoms on top, for another dose to remove, so a real film may be less pure, or that solid.", "self-limited growth, without the window's other conditions": {"rev-vdW-DF2": "350 to 400 °C", "r²SCAN+rVV10": "300 and 375 to 400 °C", "optB88-vdW": "325 to 400 °C", "RPBE": "none"}}}